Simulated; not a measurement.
{"formula": "LiPaSeS2", "space_group": "P2_1/m", "property": "effective masses", "method": {"name": "r²SCAN without spin–orbit coupling or phonons, as the bare bands' conductivity masses, averaged over each edge's carriers at 300 K", "program": "The DFT code and BoltzTraP2 26.3.1"}, "notes": ["A carrier's mass is the harmonic mean over directions.", "The distance to the next band is the least at one k-point, among the states within 0.1 eV of the edge.", "In reality an actinide's 5f bands are much changed by spin–orbit coupling and by correlation, which are left out, so the figures for any edge that is made of them are only a rough guide.", "Coordinates of k are in the reciprocal axes of the conventional cell.", "The remaining notes are on the crystal's structure and ground state.", "Few compounds of Pa have been made, so a missing competing phase is likelier than usual.", "With spin–orbit coupling a gap in r²SCAN is usually too narrow, so it needn't be nearer the real one than the gap without."], "caution": "Some of these results are doubtful; see the notes after them.", "values": {"electron_mass_mₑ": 7.9, "electron_masses_by_direction_mₑ": {"along b": 4.8, "along c": 7.0, "normal to the bc plane": 38}, "electron_density_of_states_mass_mₑ": 11, "effective_density_of_conduction_states_at_300_K_per_cm3": 9.1e+20, "conduction_bottom_at": "zone-boundary point k = (0, 0.5, 0)", "distance_to_the_next_conduction_band_eV": 0.0, "hole_mass_mₑ": 0.45, "hole_masses_by_direction_mₑ": {"at 9° from c": 0.25, "along b": 0.47, "at 9° from the normal to the bc plane": 2.0}, "hole_density_of_states_mass_mₑ": 0.58, "effective_density_of_valence_states_at_300_K_per_cm3": 1.1e+19, "valence_top_at": "Γ", "distance_to_the_next_valence_band_eV": 0.8}, "structure": {"cell": {"a": 7.577, "b": 3.873, "c": 7.862, "beta": 96.28}, "sites": [["Li", "2e", 0.1508, 0.25, 0.2967], ["Pa", "2e", 0.3719, 0.25, 0.7561], ["Se", "2e", 0.6871, 0.25, 0.5292], ["S", "2e", 0.3971, 0.25, 0.1256], ["S", "2e", 0.8504, 0.25, 0.1673]], "relaxed_in": "r²SCAN", "starting_structure": "a calculated one from the Alexandria database"}, "ground_state": {"method": "r²SCAN", "program": "dft", "energy_above_hull_meV_per_atom": 31, "magnetic_order": "none"}, "notes_on_the_results": {"notes": ["Two bands meet at the conduction bottom, to within 5 meV.", "The gap of these bands, 0.49 eV, is well under HSE06's with spin–orbit coupling, 1.01, so a light band's mass is probably too light.", "The remaining notes are on the crystal's structure and ground state.", "In r²SCAN, a gap as narrow as this crystal's is often half the real one, or less."], "on_the_method": {"known_error": "We have no test on bands as narrow as its electrons', whose masses depend strongly on the functional, and whose real carriers often hop as small polarons."}}, "run_times": {"this_property": ["r²SCAN single point with band energies, 6 runs (10 atoms, 100 k-points): from 4 s (bands at 72 k-points) to 19 s (bands at 320 k-points) on 16 vCPUs, summing to 64 s.", "BoltzTraP2, band interpolation and Boltzmann transport (10 atoms, 11 bands, 610 irreducible k-points): 33 s on 4 vCPUs (AMD EPYC).", "Together these used 19 vCPU-minutes."]}}